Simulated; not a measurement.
{"formula": "Ba3Cu2Zn2Sb4", "space_group": "P-3m1", "property": "Bader charges", "method": {"name": "r²SCAN+rVV10, with Bader's analysis of the density", "program": "our DFT code", "known_error": "In our tests on over 100 crystals, our DFT code's and VASP's mean charges of an element differed by 0.01 e in the median, and by about 0.3 e at most, in perchlorates, where our DFT code's match a calculation with all the electrons."}, "notes": ["Sites are numbered by element in the order of the structure's list, and are given only where an element's atoms differ by 0.05 e or more.", "A Bader charge is not an oxidation state: in a salt it's usually smaller, and in an alloy it also counts how the atoms share the space.", "Our own script averages the atoms' charges, and gives any maximum of the density on a bond between two like atoms of a non-metal or metalloid to those atoms.", "Electrons between the atoms, as in an electride, count as an atom's unless the density has a maximum there.", "The values leave out spin–orbit coupling."], "caution": "The crystal's structure or ground state is in some doubt; see the notes after the results.", "structure": {"cell": {"a": 4.566, "c": 17.454}, "sites": [["Ba", "1a", 0, 0, 0], ["Ba", "2c", 0, 0, 0.2725], ["Cu", "2d", "1/3", "2/3", 0.1371], ["Zn", "2d", "1/3", "2/3", 0.5608], ["Sb", "2d", "1/3", "2/3", 0.4011], ["Sb", "2d", "1/3", "2/3", 0.8639]], "relaxed_in": "r²SCAN+rVV10", "starting_structure": "a calculated one from the Alexandria database"}, "values": {"mean_charges_e": {"Ba": 1.29, "Cu": -0.22, "Zn": 0.35, "Sb": -1.03}, "charges_of_unlike_sites_e": {"Sb1": -0.99, "Sb2": -1.08}, "mean_basin_volumes_Å3": {"Ba": 28.1, "Cu": 20.4, "Zn": 18.8, "Sb": 38.1}}, "ground_state": {"method": "r²SCAN+rVV10", "program": "our DFT code", "energy_above_hull_meV_per_atom": 28, "magnetic_order": "none"}, "notes_on_the_results": {"notes": ["The remaining notes are on the crystal's structure and ground state.", "The ground state's bands, in r²SCAN+rVV10, touch or overlap only slightly, and that functional can close a real gap."]}, "run_times": {"this_property": ["Our DFT code, r²SCAN+rVV10 single point with Bader charges (11 atoms, 363 k-points): 18 s on 16 vCPUs (AMD EPYC)."]}}